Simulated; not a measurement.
{"formula": "Y2Se3", "space_group": "Fddd", "property": "point defect", "of": {"defect": "Y vacancy", "site": ["Y", "16g", 0.125, 0.125, 0.3779]}, "method": {"name": "r²SCAN+rVV10 supercell at one k-point, searched from several starting structures in PBEsol, corrected for its size, and set against HSE06's band edges", "program": "VASP 6.6.1, with our DFT code for the band edges and the permittivity, and pydefect 0.10.1 for the correction", "known_error": "This sort of defect wasn't checked systematically, but donors' levels deeper than 0.1 eV were 0.4 eV from measured ones on average, and anion vacancies' 0.6 eV, and localised holes were up to 0.8 eV too deep; formation energies were 0.5 eV off for Schottky and Frenkel pairs, nearly all in halides, and a like calculation of neutral oxygen vacancies was 0.8 eV off."}, "notes": ["Charges from +1 to −3 were calculated, in a supercell of 60 atoms whose images lie 11.5 Å apart. There, at one mean-value k-point, away from Γ, VASP relaxed 41 defect structures with PBEsol, and then, with r²SCAN+rVV10, the best at each charge that the defect held. A relaxation stops, often at its first step in the second functional, once it is predicted to gain under 4 meV more in the first or 8 meV in the second, and that gain is counted. One that runs out of steps may have up to 50 meV left. The size correction (after Kumagai and Oba) uses a static permittivity of 14.3 to 15.1 by axis. Of two sites it is on the one that is lowest at a charge of −3, by 0.25 eV in PBEsol. Its other charges were started only there, and on another site its levels may differ.", "At a charge of −1 or above, the vacancy's holes can bond the anions around it in many ways. So further starting structures brought those anions together, or moved one towards the empty site. The most promising new structures, if any, were also relaxed in r²SCAN+rVV10, and count where it finds them clearly lower. A still lower one isn't ruled out.", "The remaining notes are on the crystal's structure and ground state.", "The gap in r²SCAN+rVV10 is typically 20 to 30% too narrow, by our tests."], "caution": "Some of these results are doubtful; see the notes after them.", "structure": {"origin_choice": 2, "cell": {"a": 8.176, "b": 11.46, "c": 24.404}, "sites": [["Y", "16g", 0.125, 0.125, 0.0409], ["Y", "16g", 0.125, 0.125, 0.3779], ["Se", "16e", 0.368, 0.125, 0.125], ["Se", "32h", 0.1178, 0.3729, 0.2063]], "relaxed_in": "r²SCAN+rVV10", "starting_structure": "a calculated one from the Materials Project"}, "values": {"host_band_gap_eV": 2.07, "stable_charges": [1, -1, -2, -3], "further_charges_may_be_stable": true, "transition_levels": [{"charges": "+1/-1", "above_valence_band_eV": 0.7, "below_conduction_band_eV": 1.38}, {"charges": "-1/-2", "above_valence_band_eV": null, "below_conduction_band_eV": null}, {"charges": "-2/-3", "above_valence_band_eV": 1.06, "below_conduction_band_eV": 1.02, "kind": "hole localised at the defect"}], "formation_energy_with_fermi_level_at_valence_band_top_eV": {"+1": 2.5, "-1": 3.9, "-2": 4.65, "-3": 5.71}, "formation_energy_with_fermi_level_in_mid_gap_eV": 2.58, "growth_for_these_energies": {"favours_the_defect": "most", "chemical_potentials_from_elements_at_0_K_eV": {"Y": -5.13}, "in_equilibrium_with": ["solid Y₈Se₁₅ (structure by analogy)"]}, "opposite_growth": {"chemical_potentials_from_elements_at_0_K_eV": {"Y": -2.0}, "in_equilibrium_with": ["solid Y₃Se₄ (structure by analogy)"], "adds_to_formation_energy_eV": 3.13}, "unpaired_electrons": {"+1": 0, "-1": 0, "-2": 1, "-3": 0}, "capture_of_a_carrier": {"charge_before": -2, "captures": "electron", "zero_phonon_line_eV": 1.02, "relaxation_energy_eV": 0.41, "mean_phonon_energy_meV": 22, "huang_rhys_factor": 19.0, "classical_barrier_to_nonradiative_capture_eV": 0.22, "emission_peak_if_radiative_eV": 0.6, "emission_width_at_300_K_eV": 0.35}}, "ground_state": {"method": "r²SCAN+rVV10", "program": "our DFT code", "energy_above_hull_meV_per_atom": 0, "magnetic_order": "none"}, "notes_on_the_results": {"notes": ["Aligned by the mean electrostatic potential, HSE06's valence-band top lies 0.26 eV below r²SCAN+rVV10's, and its conduction-band bottom 0.16 eV above r²SCAN+rVV10's, whose gap is 1.65 eV with the supercell's settings. Unless it is said below, a deep level stays put while those edges move, so its depth changes by that edge's shift.", "The level (+1/−1) is where those two charges cross, but the charge 0 may be stable between them, since its hole might trap itself in so polar a crystal, and no distortion that would trap it was calculated. The charge of +1 may not be stable at all, since the state at a charge of 0 may lie lower. The level (−1/−2) isn't settled, since if the localised hole comes out too deep, it comes out too near the valence band. The crossing (−1/−3) doesn't depend on that, and lies 0.90 eV above the valence-band top. At the level (−2/−3) the hole is localised on a single Se (one with 3 Y neighbours). Its energy is taken from the orbital that it empties, in the distorted cell with that orbital filled, since r²SCAN would spread it out, and moves with the valence-band top from r²SCAN to HSE06.", "At a charge of −3, its 6 nearest Se (at first 2.86 Å away) move about 0.1 Å outwards. At a charge of −1, its 6 nearest Se (at first 2.86 Å away) move by up to 0.3 Å outwards and 0.8 Å inwards, and two Se have formed a bond of 2.42 Å. At a charge of +1, one Se atom nearby moves 2.3 Å, into the empty site, and then has 2 Se at 2.43 to 2.46 Å. At a charge of −2 the defect has the localised hole. 60% of its orbital is on one Se, with 8% on another Se nearby. The first Se's 3 bonds to Y, of 2.76 Å, lengthen by between 0.12 and 0.15 Å.", "At a charge of −2 the defect can capture an electron from the conduction-band bottom, which frees 1.02 eV. The atoms then move, by 2.9 amu^½ Å in mass-weighted distance, and give 0.41 eV to phonons, so the emission peaks at 0.60 eV. Of that relaxation, 0.15 eV is the correction for the cell's size, mostly for the ions' polarisation beyond it. The motion and its forces are only those within the cell. By the forces that set off that motion, the phonons' mean energy is 22 meV, and so the Huang–Rhys factor is 19. That makes the band 0.22 eV wide at half its height in the cold, and 0.35 eV at 300 K. The two states' parabolas cross 0.22 eV up, which is the classical barrier to capture without light. Any error in HSE06's gap passes into these energies. Stiff modes rule the phonons' mean energy, so the Huang–Rhys factor is a lower bound. In our tests in GaN, this method's emission peaks were 0.15 to 0.9 eV too low.", "These further numbers aren't settled. A state at a charge of 0 isn't counted, since this method can't put a further, loosely held hole on the same footing as the trapped first one. If it is counted, then by r²SCAN+rVV10's own states, at +1, 0, −1, −2 and −3, without the trapped one, the metastable (0/−1) lies 0.41 eV above the valence-band top.", "These numbers aren't settled, and are only for information. Counted from the valence-band top, the runs put the level (−1/−2) at 0.75 eV.", "With the Fermi level less than 0.17 eV below the conduction-band bottom its energy is below zero, so it would form until it had pushed the Fermi level back.", "The charge −2 is stable by only 0.15 eV, which is within this method's error, so it may not be stable at all. Only the nearest neighbours are listed, so longer bonds may be left out."]}, "run_times": {"this_property": ["Our DFT code, r²SCAN single point (20 atoms, 25 k-points): 19 s on 4 vCPUs (AMD EPYC).", "Our DFT code, r²SCAN single point (20 atoms, 96 k-points): 13 s on 16 vCPUs (AMD EPYC).", "Our DFT code, r²SCAN single point with band energies (20 atoms, 25 k-points, bands at 33 k-points): 14 s on 16 vCPUs (AMD EPYC).", "Our DFT code, r²SCAN single point with band energies (20 atoms, 25 k-points, bands at 8 k-points): 22 s on 4 vCPUs (AMD EPYC).", "Our DFT code, HSE06 single point with band energies (20 atoms, 25 k-points, bands at 1 k-point): 2.8 min on 32 vCPUs (AMD EPYC).", "Our DFT code, r²SCAN single point with band energies (20 atoms, 32 k-points, bands at 4 k-points): 20 s on 4 vCPUs (AMD EPYC).", "Our DFT code, r²SCAN DFPT Γ-point phonons, permittivity and Born charges with their ground state (20 atoms, 32 k-points, further k-points of its own for the field's response): 2.4 min on 16 vCPUs (AMD EPYC).", "pydefect, finite-size charge corrections, 47 runs: 2 to 5 s each on 4 vCPUs, summing to 2.0 min.", "Its runs, timed or not, include those on the perfect crystal, and any on an element, but not those behind its hull of competing phases."]}}